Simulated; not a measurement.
{"formula": "TiTa2Sn", "space_group": "P4/mmm", "property": "Mössbauer parameters", "of": {"nucleus": "119Sn"}, "method": {"name": "r²SCAN", "program": "dft", "known_error": "In our tests its isomer shifts missed 27 measured ones by 0.12 mm/s on average, and its splittings were typically a quarter off, and too large for tin(II)."}, "notes": ["The parameters are for atoms at rest. Velocities are for the γ ray of 23.87 keV. The splitting has the sign of eQVzz, for the excited level's tabulated quadrupole moment Q of −132 mb (Stone, IAEA, INDC(NDS)-0833, 2021).", "The isomer shift is against CaSnO₃ or SnO₂, from the density at the nucleus by a straight line that is fitted to the measured shifts of 27 sites. How well it ranks similar crystals hasn't been tested.", "Spin–orbit coupling is left out, which can move the gradients at and beside Ta and Sn. In our tests it moved some heavy elements' by next to nothing, and Bi's in Bi₂Se₃ by over half."], "structure": {"cell": {"a": 4.001, "c": 4.563}, "sites": [["Ti", "1a", 0, 0, 0], ["Ta", "2e", 0, 0.5, 0.5], ["Sn", "1c", 0.5, 0.5, 0]], "relaxed_in": "r²SCAN", "starting_structure": "a calculated one from the Alexandria database"}, "values": {"sites": {"Sn": {"isomer_shift_mm_per_s": 1.37, "quadrupole_splitting_mm_per_s": -0.16, "Vzz_1e21_V_per_m2": 1.88, "asymmetry": 0, "Vzz_axis": "along c"}}}, "ground_state": {"method": "r²SCAN", "program": "dft", "energy_above_hull_meV_per_atom": 70, "magnetic_order": "none"}, "notes_on_the_results": {"notes": ["By Löwdin's projections, Sn's valence shell holds 1.26 s and 3.19 p electrons, of which the p orbital along the axis of Vzz holds 1.07 electrons, and the two across it 1.06 each on average. These counts move charge from anions to cations, so they compare only between sites with like neighbours, and to about 0.03 electron. In our tests an imbalance of under 0.2 electron followed the gradient poorly. In a few test crystals an s electron was worth about +3.6 mm/s of shift, and a p electron −0.4."]}, "run_times": {"this_property": ["r²SCAN single point with electric field gradients (4 atoms, 13,328 k-points): 30 s on 16 vCPUs (Intel Xeon).", "r²SCAN single point with electric field gradients (4 atoms, 5,200 k-points): 27 s on 4 vCPUs (Intel Xeon).", "r²SCAN single point (4 atoms, 2,880 k-points): 23 s on 4 vCPUs (Intel Xeon).", "Together these used 11 vCPU-minutes."]}}